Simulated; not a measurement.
{"material": "amorphous SiO₂/largely crystalline HfO₂ with an oxide layer of 50% Dy and 50% Zr, at 10.9×10¹⁴ cations/cm²", "family": "thinner and thicker dipole layers between amorphous silica and largely crystalline hafnia", "design": {"dopant": "Dy", "codopant": "Zr", "share": 50, "cations": 12}, "added_cations_1e14_per_cm2": {"Dy": 5.44, "Zr": 5.44}, "method": "Learned potentials made this structure. NEP89 quenched the two films, and PET-MAD relaxed them, and then, with every mass set to 25 u, melted the middle of the stack at 5000 K, held it at 3200 K for 4.5 ps, cooled it to 1400 K in 9 ps and then to 100 K, and relaxed it. r²SCAN in our DFT code at 500 eV (PAW, Γ point, dipole correction) then relaxed it for up to 12 steps, towards 0.12 eV/Å. Atoms tagged 0 stayed where the potentials put them, and those tagged 2 moved as one body. The undoped stacks' and crystalline oxides' values were calculated beforehand in our DFT code, with the same PAW files. A threshold shift is the vacuum step of a blank, which is the same stack with a layer of HfO₂, less this stack's. The learned potential is poor for open 4f shells, so it melted Y in place of Dy, and only the DFT relaxation tells the two apart. There Dy is trivalent, with its 4f electrons held in the core, so their levels are left out of the gap. The blank's layer has as many cations as this one. What HSE06 adds to the blank is taken from a blank with eight. No cell was tested for whether bonds still join the silica to the hafnia.", "check_against_measurements": "At this dose the method failed its check. With La, Al and Y, mean shifts from the blank were 0.37 V off, where predicting no shift gives 0.29, though the three came out in the measured order. From the stack with no layer, which wasn't the check's zero, they were 0.20 V off. The measured values were interpolated or scaled from other doses, and the other elements and quantities are unchecked at this one. Measured with Dy alone, in other stacks: about −0.25 V from a 1 nm cap, of which an unknown share reached the interface (Van Elshocht et al., Journal of Vacuum Science and Technology B 27, 209, 2009). No measured shift was compared for Zr.", "limits": "There is no silicon channel, gate metal or fixed charge, and the layer was put at the interface by hand. The potentials have no explicit long-range electrostatics. PET-MAD's energies favour large dipoles more than r²SCAN's do, so it probably exaggerates differences between layers. The slab's free faces can set its gap. The melt's height is fixed by an assumed volume for each oxide, which the added thickness mostly repeats.", "note": "This is one small glass. Its step scatters from glass to glass by 0.6 to 1.2 V, depending on the layer, so only the mean of many is a prediction. A state's shares are as our DFT code divides it among the atoms, and another division would give other shares.", "caution": "Some of these results are doubtful; see the notes after them.", "zero_of_the_shifts": "The blank only adds HfO₂ to HfO₂, which should shift nothing, yet its vacuum step lies 0.41 ± 0.05 V from that of the stack with no layer, for an unknown cause. So the zero of these shifts is unsure by about that much, and those from the blank were mostly more negative than the measured ones. This layer's mean shift is negative from the blank and positive from the stack with no layer, so the calculation doesn't show which way it moves a threshold.", "threshold_shift_of_all_cells_V": {"mean": -0.297, "standard_error": 0.068, "cells": 128, "mean_from_the_stack_with_no_layer": 0.113}, "r2SCAN": {"vacuum_step_hafnia_less_silica_eV": -1.396, "slab_gap_eV": 3.967, "highest_filled_state_shares": {"O": 0.95, "Si": 0.01, "Hf": 0.01, "Dy": 0.03, "Zr": 0.0}, "lowest_empty_state_shares": {"O": 0.36, "Si": 0.0, "Hf": 0.11, "Dy": 0.08, "Zr": 0.45}, "threshold_shift_V": 0.139, "largest_force_left_eV_per_angstrom": 0.253, "dopants": {"Dy": {"effective_coordination_number": 5.44, "oxygen_bond_angstrom": 2.27, "share_of_its_oxygens_on_Si": 0.32, "share_of_its_oxygens_on_Hf": 0.36}, "Zr": {"effective_coordination_number": 4.93, "oxygen_bond_angstrom": 2.063, "share_of_its_oxygens_on_Si": 0.13, "share_of_its_oxygens_on_Hf": 0.63}}, "Si_O_Si_bridges": 44, "oxygens_on_one_Si": 8, "O_O_bonds": 0}, "HSE06_on_that_structure": {"vacuum_step_hafnia_less_silica_eV": -1.5, "slab_gap_eV": 5.035}, "structure_from_the_learned_potentials": {"cell_angstrom": [10.5, 10.5, 31.0], "elements": "O Si Si O O Si Si O O Si O O Si O O O O O Si O O O O O O O O O Si O O Si O O O Si Si O O O Si O O O Si O O Si O O Si Si Si O Si O O O O Si O O Si Si Si O Si Si O O O O Hf Hf O Hf Hf O O O Hf Hf O O O O O O O O O O Hf O O O Hf Hf Hf O O O O O O Hf O Hf O O O O O O O O O Hf Hf Hf O O O Hf O O O Hf O O Hf Hf Hf O O Hf O O Hf O O Hf O Hf O Dy O Dy O O Zr Zr O O Zr O O O Dy Dy Zr O Dy O Dy O O O O O O Zr O O O Zr O", "tags": "100010111110100100110000101010101110111100001000010111000110101000100110121112112212122212122221121221112221121211222221211111121211212222111122111111111111111111111111111111111", "positions_angstrom": [[10.062, 10.464, 10.256], [2.773, 7.508, 6.328], [5.548, 6.995, 7.132], [3.584, 1.217, 8.073], [2.617, 1.044, 10.727], [3.217, 6.475, 8.838], [10.384, 5.152, 10.879], [2.637, 2.826, 12.556], [3.823, 9.656, 9.629], [5.959, 0.264, 14.37], [8.313, 2.506, 9.446], [2.497, 7.604, 7.927], [2.201, 1.3, 12.288], [8.548, 8.969, 6.17], [0.393, 4.509, 6.906], [10.337, 0.5, 15.281], [6.854, 7.806, 7.644], [10.115, 5.268, 9.269], [3.794, 0.801, 9.619], [2.895, 7.795, 18.265], [9.142, 8.653, 8.74], [6.147, 5.694, 6.37], [2.276, 0.732, 5.94], [8.913, 0.657, 7.707], [1.362, 4.566, 11.117], [10.33, 0.14, 5.563], [0.57, 1.129, 12.33], [8.212, 4.478, 7.614], [10.2, 10.362, 11.864], [4.796, 1.503, 5.79], [9.163, 4.177, 11.365], [2.027, 4.667, 6.86], [3.106, 7.009, 10.333], [7.429, 0.173, 15.08], [4.995, 1.886, 10.027], [0.05, 9.358, 9.16], [5.223, 3.516, 9.798], [2.763, 0.472, 13.561], [6.143, 0.092, 12.73], [0.273, 9.037, 12.595], [6.69, 4.342, 7.071], [7.545, 0.778, 5.446], [4.416, 7.71, 6.176], [2.776, 3.269, 6.45], [7.362, 0.561, 11.745], [5.593, 3.934, 8.213], [2.401, 5.958, 5.892], [9.656, 5.201, 7.722], [9.346, 6.672, 7.111], [7.637, 2.139, 11.972], [8.824, 0.057, 6.175], [2.84, 4.268, 11.785], [0.162, 7.468, 13.07], [1.229, 8.656, 10.037], [1.202, 10.078, 6.268], [2.55, 5.073, 8.348], [4.798, 6.534, 8.492], [10.24, 6.497, 11.819], [3.924, 4.187, 10.526], [6.364, 1.635, 6.204], [6.541, 4.037, 10.612], [6.475, 1.238, 7.786], [7.945, 3.266, 10.845], [3.366, 1.736, 6.557], [7.773, 1.135, 8.769], [0.888, 9.844, 7.858], [2.818, 8.626, 10.499], [8.456, 7.984, 7.436], [6.737, 3.186, 5.958], [3.244, 5.192, 13.006], [7.315, 0.252, 10.128], [1.851, 8.677, 5.674], [4.4, 3.28, 21.468], [4.55, 2.218, 25.128], [9.682, 9.924, 21.847], [8.248, 3.313, 21.419], [0.971, 8.658, 21.379], [2.799, 1.07, 25.552], [2.253, 2.601, 19.535], [9.763, 7.398, 21.567], [2.797, 10.135, 24.024], [6.302, 10.134, 24.023], [3.576, 0.74, 17.902], [4.549, 3.471, 23.546], [2.59, 7.441, 21.47], [6.302, 8.761, 25.493], [9.8, 8.76, 25.504], [8.06, 8.723, 23.541], [4.349, 9.652, 19.794], [2.797, 6.322, 25.553], [6.276, 9.787, 21.757], [4.55, 0.746, 23.737], [9.797, 4.88, 24.029], [8.049, 5.999, 23.733], [6.3, 1.069, 25.551], [2.84, 9.89, 21.902], [7.928, 8.525, 21.461], [4.549, 7.468, 25.125], [2.598, 6.305, 19.704], [1.041, 8.722, 23.541], [8.052, 3.473, 23.544], [9.818, 4.628, 21.898], [6.29, 7.198, 21.774], [1.067, 10.238, 20.01], [1.048, 0.75, 23.735], [2.796, 4.882, 24.031], [4.548, 5.996, 23.738], [1.224, 3.446, 21.344], [6.29, 4.285, 21.814], [6.301, 3.51, 25.499], [2.895, 4.667, 21.809], [8.051, 0.749, 23.732], [0.796, 7.468, 19.565], [2.043, 2.764, 16.31], [1.048, 3.471, 23.549], [2.795, 8.762, 25.492], [6.299, 6.321, 25.551], [8.051, 2.216, 25.126], [6.299, 4.883, 24.028], [6.25, 5.783, 20.182], [4.55, 8.721, 23.541], [4.53, 6.838, 20.095], [6.291, 6.284, 18.14], [6.297, 0.444, 19.469], [2.769, 5.152, 17.961], [6.474, 1.644, 17.984], [7.74, 1.586, 20.503], [8.051, 7.468, 25.124], [2.724, 2.054, 21.854], [9.795, 3.508, 25.502], [9.62, 0.611, 20.046], [2.942, 0.724, 20.268], [1.046, 7.469, 25.125], [7.833, 7.186, 19.89], [9.796, 6.317, 25.553], [9.8, 10.13, 24.026], [9.799, 1.065, 25.554], [1.047, 5.997, 23.737], [4.523, 8.389, 21.457], [4.119, 6.774, 15.388], [4.872, 1.59, 20.461], [7.723, 7.981, 17.955], [2.799, 3.511, 25.504], [1.048, 2.216, 25.131], [4.73, 4.232, 19.675], [3.296, 1.057, 15.556], [2.507, 9.392, 16.143], [2.511, 5.348, 15.041], [9.483, 7.577, 14.23], [9.22, 3.363, 16.162], [3.56, 3.44, 18.114], [4.048, 9.268, 17.639], [10.046, 1.329, 18.246], [5.377, 1.716, 14.834], [5.764, 5.927, 16.237], [10.094, 2.224, 21.154], [7.359, 7.345, 16.06], [7.118, 4.78, 15.393], [3.218, 8.584, 14.049], [9.092, 5.735, 15.887], [9.726, 6.014, 20.06], [6.1, 9.272, 17.954], [6.853, 2.721, 16.18], [8.086, 4.613, 19.925], [0.86, 7.846, 17.315], [1.546, 7.111, 13.798], [8.668, 10.334, 12.458], [3.11, 8.912, 12.013], [9.344, 6.513, 17.967], [8.132, 9.675, 19.606], [4.909, 9.734, 15.047], [9.065, 9.521, 15.058], [0.758, 6.079, 16.084], [0.979, 4.953, 19.981], [9.352, 8.962, 16.919], [0.088, 2.047, 16.542], [4.928, 3.966, 16.637]]}, "structure_after_r2SCAN": {"cell_angstrom": [10.5, 10.5, 31.0], "elements": "O Si Si O O Si Si O O Si O O Si O O O O O Si O O O O O O O O O Si O O Si O O O Si Si O O O Si O O O Si O O Si O O Si Si Si O Si O O O O Si O O Si Si Si O Si Si O O O O Hf Hf O Hf Hf O O O Hf Hf O O O O O O O O O O Hf O O O Hf Hf Hf O O O O O O Hf O Hf O O O O O O O O O Hf Hf Hf O O O Hf O O O Hf O O Hf Hf Hf O O Hf O O Hf O O Hf O Hf O Dy O Dy O O Zr Zr O O Zr O O O Dy Dy Zr O Dy O Dy O O O O O O Zr O O O Zr O", "tags": "100010111110100100110000101010101110111100001000010111000110101000100110121112112212122212122221121221112221121211222221211111121211212222111122111111111111111111111111111111111", "positions_angstrom": [[9.99, 10.498, 10.171], [2.773, 7.508, 6.328], [5.548, 6.995, 7.132], [3.584, 1.217, 8.073], [2.468, 1.115, 10.542], [3.217, 6.475, 8.838], [10.341, 5.24, 10.873], [2.563, 2.901, 12.443], [3.834, 9.7, 9.562], [5.672, 0.547, 14.146], [8.316, 2.503, 9.456], [2.497, 7.604, 7.927], [1.993, 1.46, 12.046], [8.548, 8.969, 6.17], [0.393, 4.509, 6.906], [9.957, 0.754, 14.787], [6.854, 7.806, 7.644], [10.115, 5.268, 9.269], [3.771, 0.835, 9.602], [2.66, 8.184, 17.72], [9.142, 8.653, 8.74], [6.147, 5.694, 6.37], [2.276, 0.732, 5.94], [8.913, 0.657, 7.707], [1.339, 4.753, 11.179], [10.33, 0.14, 5.563], [0.353, 1.386, 12.091], [8.212, 4.478, 7.614], [10.1, 10.5, 11.774], [4.796, 1.503, 5.79], [9.148, 4.225, 11.376], [2.027, 4.667, 6.86], [3.094, 7.029, 10.318], [7.121, 0.606, 14.875], [4.938, 1.939, 10.059], [0.05, 9.358, 9.16], [5.196, 3.568, 9.81], [2.466, 0.543, 13.268], [5.977, 0.144, 12.567], [0.312, 9.221, 12.46], [6.69, 4.342, 7.071], [7.545, 0.778, 5.446], [4.416, 7.71, 6.176], [2.776, 3.269, 6.45], [7.248, 0.6, 11.669], [5.593, 3.934, 8.213], [2.401, 5.958, 5.892], [9.656, 5.201, 7.722], [9.346, 6.672, 7.111], [7.614, 2.155, 11.949], [8.824, 0.057, 6.175], [2.83, 4.405, 11.813], [0.048, 7.638, 12.882], [1.25, 8.706, 10.045], [1.202, 10.078, 6.268], [2.55, 5.073, 8.348], [4.798, 6.534, 8.492], [10.079, 6.66, 11.655], [3.92, 4.288, 10.542], [6.364, 1.635, 6.204], [6.538, 4.062, 10.603], [6.475, 1.238, 7.786], [7.942, 3.299, 10.835], [3.366, 1.736, 6.557], [7.773, 1.135, 8.769], [0.888, 9.844, 7.858], [2.863, 8.658, 10.443], [8.456, 7.984, 7.436], [6.737, 3.186, 5.958], [3.255, 5.22, 13.091], [7.248, 0.256, 10.079], [1.851, 8.677, 5.674], [4.12, 3.722, 20.932], [4.286, 2.683, 24.545], [9.423, 10.405, 21.269], [7.993, 3.781, 20.838], [0.718, 9.084, 20.797], [2.534, 1.534, 24.969], [2.188, 3.121, 19.043], [9.508, 7.872, 21.024], [2.532, 10.6, 23.441], [6.038, 10.599, 23.44], [3.341, 1.29, 17.356], [4.285, 3.936, 22.963], [2.329, 7.879, 20.866], [6.037, 9.226, 24.91], [9.535, 9.225, 24.921], [7.796, 9.188, 22.958], [4.037, 10.102, 19.223], [2.533, 6.787, 24.97], [6.007, 10.291, 21.153], [4.285, 1.211, 23.154], [9.533, 5.345, 23.446], [7.785, 6.464, 23.15], [6.036, 1.534, 24.968], [2.57, 10.331, 21.335], [7.664, 9.03, 20.903], [4.285, 7.933, 24.542], [2.356, 6.678, 19.062], [0.777, 9.187, 22.958], [7.787, 3.938, 22.961], [9.56, 5.093, 21.316], [6.018, 7.701, 21.237], [0.805, 10.68, 19.418], [0.784, 1.214, 23.152], [2.532, 5.346, 23.448], [4.284, 6.461, 23.155], [0.971, 3.906, 20.749], [6.049, 4.774, 21.301], [6.036, 3.975, 24.916], [2.648, 5.125, 21.199], [7.787, 1.214, 23.149], [0.531, 7.897, 19.014], [1.614, 3.191, 15.599], [0.784, 3.936, 22.966], [2.531, 9.226, 24.909], [6.035, 6.786, 24.968], [7.787, 2.681, 24.543], [6.035, 5.347, 23.445], [6.027, 6.257, 19.678], [4.286, 9.186, 22.958], [4.271, 7.215, 19.564], [6.068, 6.766, 17.613], [6.001, 0.949, 18.91], [2.787, 5.375, 17.516], [5.886, 2.364, 17.494], [7.476, 2.077, 19.866], [7.786, 7.933, 24.541], [2.434, 2.489, 21.335], [9.531, 3.973, 24.919], [9.365, 1.076, 19.466], [2.646, 1.168, 19.728], [0.782, 7.934, 24.542], [7.582, 7.658, 19.394], [9.532, 6.782, 24.97], [9.535, 10.595, 23.443], [9.535, 1.53, 24.97], [0.782, 6.462, 23.154], [4.23, 8.816, 20.876], [3.864, 7.296, 15.179], [4.582, 2.03, 19.916], [7.458, 8.489, 17.493], [2.535, 3.976, 24.921], [0.784, 2.68, 24.548], [4.73, 4.606, 19.182], [2.992, 1.578, 15.055], [2.103, 9.9, 15.82], [2.39, 5.547, 15.132], [9.346, 7.828, 13.989], [8.886, 3.748, 15.588], [3.77, 3.639, 17.717], [3.77, 9.722, 17.103], [9.79, 1.811, 17.69], [5.073, 2.042, 14.327], [5.586, 6.466, 15.717], [9.838, 2.7, 20.545], [7.117, 7.976, 15.52], [6.908, 5.271, 14.896], [2.84, 8.851, 13.883], [8.93, 6.089, 15.488], [9.472, 6.48, 19.514], [5.851, 9.823, 17.478], [6.55, 3.205, 15.565], [7.834, 5.073, 19.364], [0.599, 8.379, 16.847], [1.403, 7.186, 13.574], [8.556, 10.333, 12.366], [3.316, 8.974, 11.902], [8.999, 6.959, 17.474], [7.865, 10.156, 19.054], [4.583, 10.107, 14.892], [8.656, 9.787, 14.707], [0.58, 6.437, 15.929], [0.7, 5.378, 19.359], [9.088, 9.443, 16.595], [-0.253, 2.404, 15.906], [4.613, 4.415, 15.956]]}, "notes_on_the_results": {"known_limit": "Where our DFT code holds a lanthanide's 4f shell in the core, it uses pslibrary's PAW files with an added f projector. That projector was set by agreement with VASP, so a repeat in VASP isn't wholly independent. "}, "run_times": ["melt and quench of 2 cells with the learned potential PET-MAD, 64 runs (177 atoms): 2,281 to 5,021 s each on 4 vCPUs (AMD EPYC, Intel Xeon).", "r²SCAN relaxation in our DFT code, 128 runs (177 atoms): 111 to 1,542 s each on 16 vCPUs (AMD EPYC, Intel Xeon).", "HSE06 single point in our DFT code, 4 runs (177 atoms): 526 to 774 s each on 16 vCPUs (AMD EPYC)."]}